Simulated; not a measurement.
{"formula": "EuO", "space_group": "Fm-3m", "property": "the elastic constants, and the bulk, shear and Young's moduli", "method": {"name": "small strains, starting from the crystal as relaxed in r²SCAN", "program": "VASP 6.6.1", "run_in": "r²SCAN", "as_run": ["VASP strained the relaxed crystal, in r²SCAN."], "in_general": "The cell is strained slightly along each independent direction, its atoms are relaxed, and the elastic constants are read from the stresses, in the ground state's own method and magnetic order. The moduli are Hill's means for a dense polycrystal at 0 K. They say how a perfect crystal gives at first, and nothing of when it yields or breaks. Our DFT code, VASP or ABINIT gives the forces and stresses, and our own scripts fit the constants to them. Outside our DFT code they also relax the atoms, and they correct VASP's stress for its cutoff.", "caveats": ["The ground state's runs didn't search the filling of the open d or f shell, so a state of lower energy, perhaps with a gap, may have been missed."]}, "notes": ["VASP strained the relaxed crystal, in r²SCAN."], "values": {"bulk_modulus_in_GPa": 107, "shear_modulus_in_GPa": 66, "Young's_modulus_in_GPa": 163}, "structure": {"cell": {"a": 5.039}, "sites": [["Eu", "4a", 0, 0, 0], ["O", "4b", 0.5, 0.5, 0.5]], "relaxed_in": "r²SCAN", "starting_structure": "a measured one from the Crystallography Open Database"}, "notes_on_the_results": {"notes": ["Elastic constants in GPa (atoms relaxed under strains of about 2%): C₁₁ = 219, C₁₂ = 51.2, C₄₄ = 55.5.", "A polycrystal, by Hill's mean: bulk modulus 107 GPa, shear modulus 65.5 GPa, Young's modulus 163 GPa, Poisson's ratio 0.25."]}, "run_times": {"this_calculation": ["The learned potential PET-OMat, finite-difference Hessian to precondition DFT's relaxation, 3 runs (2 atoms): 1 s each on 4 vCPUs (AMD EPYC), summing to 3 s.", "VASP, r²SCAN relaxation in a fixed cell for the elastic constants, 2 runs (2 atoms, 23×23×23 k-mesh, spin-polarised, 1 step): 8.9 to 10 min each on 32 vCPUs.", "VASP, r²SCAN relaxation in a fixed cell for the elastic constants (2 atoms, 23×23×23 k-mesh, spin-polarised, 1 step): 1.8 min on 16 vCPUs (AMD EPYC).", "Together these used 11 vCPU-hours."]}}